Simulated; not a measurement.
{"formula": "Mg2Ir2Ge", "space_group": "P4/mbm", "property": "plasma frequency and Fermi velocity", "method": {"name": "r²SCAN", "program": "The DFT code and BoltzTraP2 26.3.1", "known_error": "In our tests on 28 metals, its plasma frequencies missed the measured ones by 13% in the median and were mostly too high, most of all in the magnets Fe and FeSn, at 1.7 and 2.6 times the measured."}, "notes": ["BoltzTraP2 interpolated the bands from 792 irreducible k-points. The sums over the Fermi surface are at 300 K, without spin–orbit coupling. The plasma frequency is Drude's, unscreened. All electrons are taken to have one mean free path λ, which isn't calculated. Correlations that make electrons heavier are left out."], "caution": "The crystal's structure or ground state is in some doubt; see the notes after the results.", "structure": {"cell": {"a": 6.248, "c": 4.313}, "sites": [["Mg", "4g", 0.1633, 0.6633, 0], ["Ir", "4h", 0.3548, 0.8548, 0.5], ["Ge", "2b", 0, 0, 0.5]], "relaxed_in": "r²SCAN", "starting_structure": "a calculated one from the Open Quantum Materials Database"}, "values": {"plasma_frequency_eV": 4.59, "rms_fermi_velocity_1e5_m_per_s": 4.99, "resistivity_times_mean_free_path_1e-16_ohm_m2": 13.8, "lowest_plasma_frequency_eV": 3.36, "highest_plasma_frequency_eV": 6.37, "resistivity_times_mean_free_path_along_best_axis_1e-16_ohm_m2": 7.65, "resistivity_times_mean_free_path_along_worst_axis_1e-16_ohm_m2": 23.1}, "ground_state": {"method": "r²SCAN", "program": "dft", "energy_above_hull_meV_per_atom": 42, "magnetic_order": "none"}, "notes_on_the_results": {"notes": ["The plasma frequency is 3.36 eV in the ab plane and 6.37 along c, with a root mean square of 4.59. On their own k-mesh, these sums have 0.55 states per eV and atom at the Fermi level.", "The resistivity times λ is 23.1 × 10⁻¹⁶ Ω m² in the ab plane and 7.65 along c, with a harmonic mean of 13.8.", "The remaining notes are on the crystal's structure and ground state.", "Another structure of this formula, one from OQMD in space group Immm, lies 32 meV per atom below the crystal."]}, "run_times": {"this_property": ["r²SCAN single point with band energies (10 atoms, 300 k-points, bands at 58 k-points): 20 s on 4 vCPUs (Intel Xeon).", "r²SCAN single point with band energies, 6 runs (10 atoms, 300 k-points): from 13 s to 16 s (both of those: bands at 320 k-points) on 16 vCPUs, summing to 84 s.", "BoltzTraP2, band interpolation and Boltzmann transport, 4 runs (10 atoms): from 5 s (5 bands, 135 irreducible k-points) to 10 s (6 bands, 792 irreducible k-points) on 4 vCPUs (AMD EPYC), summing to 29 s.", "Together these used 26 vCPU-minutes."]}}